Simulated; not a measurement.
{"formula": "Mg2InWO6", "space_group": "P1", "property": "relaxed structure and formation energy", "method": {"name": "r²SCAN+U (U = 3 eV on W)", "program": "dft", "known_error": "On oxides and halides with a U in our tests, it missed measured formation enthalpies by 0.03 eV per atom and volumes by 1% on average. Its competing phases and elements may have used one too. Put on one zero, their energies agreed within 0.13 meV per atom in nine of ten, but about one magnetic run in fifty ended in another state."}, "notes": ["A learned potential took the relaxation's first steps, and DFT finished it. No distortion of lower symmetry was looked for, except any that an order of spins or orbitals brings, so the crystal may be unstable against one.", "The values with spin–orbit coupling rest on a further run, with no atom moved and the spins started along c. All the others leave it out.", "The hull is built from a list of measured and predicted phases of these elements, in the same method. Most of those were relaxed by a learned potential and then loosely by DFT, which in a few left the potential's cell as it was.", "The energies of the metals with a U, and of O₂, F₂ and Cl₂, each have a shift that is fitted to measured formation enthalpies.", "A label such as Mg1 counts that element's sites, in the structure's order.", "The formation energy is relative to hcp Mg, tetragonal In, W's fitted energy and O₂'s fitted energy.", "Our list of phases has no other structure of this formula, so none was compared.", "The formation energy isn't corrected for spin–orbit coupling.", "The gap in r²SCAN+U may be too narrow, but a U on Mo or W can also open a gap in a crystal that is really a metal.", "The magnetic orders were compared without spin–orbit coupling, which is strong on W, and can change which is lowest.", "r²SCAN+U can choose the wrong magnetic order, or give one to a crystal that really has none.", "A U can give moments to a compound with one d electron that really has none, as it does the metal SrVO₃, and VO₂, whose ions really pair."], "caution": "Some of these results are doubtful; see the notes after them.", "values": {"formation_energy_eV_per_atom": -2.438, "energy_above_hull_meV_per_atom": 60, "band_gap_eV": 1.45, "gap_is_direct": false, "least_direct_gap_eV": 1.56, "density_g_per_cm3": 6.59, "volume_Å3_per_atom": 11.17, "magnetic_order": "ferromagnetic", "kind_of_order_is_decided_in_this_method": true, "net_moment_μB_per_formula_unit": 1.0, "band_gap_with_spin_orbit_eV": 1.42, "dimensions_of_bonding": 3, "is_polar": true, "nearest_neighbours_Å": {"W–O": 1.86, "Mg–O": 2.0, "In–O": 2.09}, "neighbours": {"Mg1 and Mg2": "6 O at 2.00 to 2.28 Å [MgO₆ octahedron, uneven bonds, angles 73 to 105°]", "In": "6 O at 2.09 to 2.35 Å [InO₆ octahedron, uneven bonds, angles 78 to 105°]", "W": "6 O at 1.86 to 2.06 Å [WO₆ octahedron, uneven bonds, angles 80 to 100°]", "O1, O3, O4 and O5": "1 W at 1.86 to 2.00 Å, 2 Mg at 2.02 to 2.28 Å and 1 In at 2.11 to 2.35 Å", "O2 and O6": "2 Mg at 2.00 to 2.18 Å, 1 W at 2.04 to 2.06 Å and 1 In at 2.09 to 2.10 Å"}, "shortest_distances_of_other_pairs_Å": {"Mg–W": 2.91, "Mg–In": 2.99, "In–W": 3.73, "Mg–Mg": 3.75}, "lowest_mixture_of_other_formulas": [{"formula": "MgWO4", "space_group": "P2/c", "share_of_atoms": 0.5, "formation_energy_eV_per_atom": -2.603, "structure_is_from": "the Materials Project"}, {"formula": "In2O3", "space_group": "Ia-3", "share_of_atoms": 0.25, "formation_energy_eV_per_atom": -1.94, "structure_is_from": "the Materials Project"}, {"formula": "MgO", "space_group": "Fm-3m", "share_of_atoms": 0.233, "formation_energy_eV_per_atom": -3.047, "structure_is_from": "the Materials Project"}, {"formula": "W", "share_of_atoms": 0.017}], "energy_above_that_mixture_meV_per_atom": 60}, "structure": {"cell": {"a": 5.197, "b": 5.23, "c": 5.577, "alpha": 62.21, "beta": 62.53, "gamma": 60.97}, "sites": [["Mg", "1a", 0, 0, 0], ["Mg", "1a", 0.5013, 0.4847, 0.5068], ["In", "1a", 0.2922, 0.2778, 0.1439], ["W", "1a", 0.7945, 0.7934, 0.6183], ["O", "1a", 0.0532, 0.706, 0.8118], ["O", "1a", 0.1832, 0.5998, 0.3284], ["O", "1a", 0.4066, 0.0739, 0.8097], ["O", "1a", 0.6056, 0.8716, 0.3378], ["O", "1a", 0.6928, 0.4071, 0.8166], ["O", "1a", 0.8797, 0.1851, 0.3257]], "relaxed_in": "r²SCAN+U (U = 3 eV on W)", "before_relaxation": {"source": "a calculated one from the Alexandria database", "space_group": "P1", "cell": {"a": 5.271, "b": 5.305, "c": 5.668, "alpha": 62.27, "beta": 62.53, "gamma": 60.86}, "sites": [["Mg", "1a", 0, 0, 0], ["Mg", "1a", 0.4983, 0.4835, 0.5121], ["In", "1a", 0.2896, 0.279, 0.1453], ["W", "1a", 0.7933, 0.7928, 0.6186], ["O", "1a", 0.051, 0.7042, 0.8202], ["O", "1a", 0.1823, 0.5979, 0.3327], ["O", "1a", 0.4047, 0.0734, 0.8154], ["O", "1a", 0.5998, 0.8714, 0.3437], ["O", "1a", 0.6927, 0.4041, 0.8219], ["O", "1a", 0.8783, 0.184, 0.3303]]}}, "notes_on_the_results": {"notes": ["Through its 6 O, Mg1 shares a face with 1 W, edges with 3 In, and corners with 6 Mg (Mg–O–Mg 125 to 135°) and 3 W. Through its 6 O, Mg2 shares a face with 1 In, edges with 3 W, and corners with 6 Mg (Mg–O–Mg 125 to 135°) and 3 In. Through its 6 O, In shares a face with 1 Mg, edges with 3 Mg, and corners with 3 Mg and 6 W. Through its 6 O, W shares a face with 1 Mg, edges with 3 Mg, and corners with 3 Mg and 6 In.", "The lowest calculated mixture of competing phases rests on the fitted energy of W, with which that metal's compounds are usually off by 0.1 eV for each of its atoms, and seldom by over 0.3. Alloys and other metal-rich compounds of W are left out in r²SCAN+U, and one of them might lower the mixture.", "Occupations of the d shells' natural orbitals, out of 1 for each spin, with U = 3 eV on W: W, majority 0.98, 0.39, 0.35, 0.29, 0.28 and minority 0.36, 0.35, 0.26, 0.25, 0.20.", "The electrons with a U may settle in several states, and this is the lowest that a search found in this cell.", "The band gap is indirect, from a point near k = (0.11, 0.21, 0.49) to the zone-boundary point k = (0.5, 0, 0.5). Both edges of the gap belong to the majority spin. The least direct gap within one spin lies at the zone-boundary point k = (0.5, 0, 0.5). Here k is in the reciprocal axes of the conventional cell."]}, "run_times": {"relaxation_and_ground_state": ["The learned potential PET-MAD, first guess at the structure, which DFT may not use (10 atoms): 12 s on 4 vCPUs (AMD EPYC).", "r²SCAN+U single point, 11 runs (10 atoms): from 8 s (100 k-points, light settings) to 26 s (100 k-points, spin-polarised) on 4 vCPUs (AMD EPYC), summing to 3.1 min.", "r²SCAN+U single point, 10 runs (spin-polarised): from 8 s (20 atoms, 40 k-points, light settings) to 2.2 min (40 atoms, 96 k-points) on 16 vCPUs (AMD EPYC), summing to 4.5 min.", "r²SCAN+U search for the lowest filling of the orbitals, 2 runs (10 atoms, 3×3×3 k-mesh, spin-polarised, light settings): 12 to 44 s each on 4 vCPUs (AMD EPYC).", "r²SCAN+U relaxation, 3 runs (10 atoms, spin-polarised): from 17 s (100 k-points, 9 steps) to 30 s (384 k-points, 2 steps) on 16 vCPUs (AMD EPYC), summing to 66 s.", "r²SCAN+U single point with band energies, 2 runs (10 atoms, 384 k-points, spin-polarised): 21 s (bands at 45 k-points) and 35 s (bands at 262 k-points) on 16 vCPUs (AMD EPYC).", "r²SCAN+U single point with band energies (10 atoms, 60 k-points, bands at 17 k-points, spin-polarised): 18 s on 4 vCPUs (AMD EPYC).", "r²SCAN+U+SOC single point with band energies (10 atoms, 60 k-points, bands at 17 k-points): 53 s on 16 vCPUs (AMD EPYC).", "Together these used 2.3 vCPU-hours."]}}